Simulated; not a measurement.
{"material": "amorphous SiO₂/largely crystalline HfO₂ with an oxide layer of 75% Zr and 25% Nd", "family": "dipole layers between amorphous silica and largely crystalline hafnia", "design": {"dopant": "Zr", "codopant": "Nd", "share": 25}, "added_cations_1e14_per_cm2": {"Nd": 1.81, "Zr": 5.44}, "method": "Learned potentials made this structure. NEP89 quenched the two films, and PET-MAD relaxed them, and then, with every mass set to 25 u, melted the middle of the stack at 5000 K, held it at 3200 K for 4.5 ps, cooled it to 1400 K in 9 ps and then to 100 K, and relaxed it. r²SCAN in our DFT code at 500 eV (PAW, Γ point, dipole correction) then relaxed it for up to 12 steps, towards 0.12 eV/Å. Atoms tagged 0 stayed where the potentials put them, and those tagged 2 moved as one body. The undoped stacks' and crystalline oxides' values were calculated beforehand in our DFT code, with the same PAW files. A threshold shift is the vacuum step of a blank, which is the same stack with a layer of HfO₂, less this stack's. The learned potential is poor for open 4f shells, so it melted La in place of Nd, and only the DFT relaxation tells the two apart. There Nd is trivalent, with its 4f electrons held in the core, so their levels are left out of the gap.", "check_against_measurements": "This method missed its check: for six elements, differences between mean shifts were 0.32 V off, where 0.25 was allowed and predicting no change gives 0.44. That supports a large change's direction, and not its size. The other quantities are unchecked. No measured shift was compared for Nd. No measured shift was compared for Zr.", "limits": "There is no silicon channel, gate metal or fixed charge, and the layer was put at the interface by hand. The potentials have no explicit long-range electrostatics. PET-MAD's energies favour large dipoles more than r²SCAN's do, so it probably exaggerates differences between layers. The slab's free faces can set its gap. The melt's height is fixed by an assumed volume for each oxide, which the added thickness mostly repeats.", "note": "This is one small glass. Its step scatters from glass to glass by 0.6 to 1.2 V, depending on the layer, so only the mean of many is a prediction. A state's shares are as our DFT code divides it among the atoms, and another division would give other shares.", "caution": "Some of these results are doubtful; see the notes after them.", "zero_of_the_shifts": "The blank only adds HfO₂ to HfO₂, which should shift nothing, yet its vacuum step lies 0.26 ± 0.05 V from that of the stack with no layer, for an unknown cause. So the zero of these shifts is unsure by about that much, and those from the blank were mostly more negative than the measured ones. This layer's mean shift is negative from the blank and positive from the stack with no layer, so the calculation doesn't show which way it moves a threshold.", "threshold_shift_of_all_cells_V": {"mean": -0.208, "standard_error": 0.073, "cells": 128, "mean_from_the_stack_with_no_layer": 0.056}, "r2SCAN": {"vacuum_step_hafnia_less_silica_eV": -1.757, "slab_gap_eV": 4.251, "highest_filled_state_shares": {"O": 0.94, "Si": 0.0, "Hf": 0.02, "Nd": 0.02, "Zr": 0.01}, "lowest_empty_state_shares": {"O": 0.39, "Si": 0.0, "Hf": 0.6, "Nd": 0.0, "Zr": 0.0}, "threshold_shift_V": 0.586, "largest_force_left_eV_per_angstrom": 0.048, "dopants": {"Nd": {"effective_coordination_number": 5.26, "oxygen_bond_angstrom": 2.401, "share_of_its_oxygens_on_Si": 0.1, "share_of_its_oxygens_on_Hf": 0.8}, "Zr": {"effective_coordination_number": 4.56, "oxygen_bond_angstrom": 2.044, "share_of_its_oxygens_on_Si": 0.33, "share_of_its_oxygens_on_Hf": 0.43}}, "Si_O_Si_bridges": 43, "oxygens_on_one_Si": 10, "O_O_bonds": 0}, "structure_from_the_learned_potentials": {"cell_angstrom": [10.5, 10.5, 29.0], "elements": "O O O O O Si Si O O O O O O O Si O O Si O O O Si Si Si Si O O Si O O O Si O Si O O O O O O O Si O O O Si O Si O O Si Si O O Si O Si O O Si Si O O O Si O Si O O Si O Si Hf Hf Hf Hf Hf O O O O Hf O O Hf O Hf Hf Hf O O O O Hf O Hf O O O O O O O O O O O O O O O Hf Hf O Hf O Hf O O O Hf O Hf O O O O Hf O Hf O Hf Hf Hf O O O O O O O O O Hf O Nd O O O O Zr O O O Zr O O O O Zr Zr Nd O Zr O O Zr", "tags": "11101111001111100001111010001011000001101101100001000001001011000110000121212121212221212211122211122221221121121221221211112211111121221221221111111111111111111111111", "positions_angstrom": [[3.083, 1.695, 12.16], [2.394, 7.852, 10.36], [2.384, 4.737, 9.903], [6.349, 4.383, 5.67], [6.295, 8.521, 9.578], [2.465, 7.685, 11.973], [3.451, 5.323, 10.972], [4.465, 6.415, 10.321], [3.03, 7.819, 6.023], [0.044, 4.913, 8.401], [10.117, 0.349, 9.748], [9.704, 10.299, 15.295], [9.07, 9.06, 12.295], [7.056, 4.599, 11.389], [2.58, 1.458, 10.644], [4.617, 9.996, 6.191], [5.6, 1.878, 5.677], [1.66, 4.864, 8.457], [2.139, 3.711, 7.425], [3.768, 8.425, 12.614], [9.096, 6.482, 11.739], [7.67, 5.847, 12.2], [2.476, 9.051, 9.318], [7.954, 4.515, 5.935], [5.921, 7.044, 10.294], [3.749, 8.804, 8.372], [10.024, 2.492, 7.356], [2.183, 3.877, 5.804], [5.978, 2.601, 10.235], [4.959, 3.397, 7.75], [6.682, 2.827, 16.407], [10.054, 1.743, 10.549], [3.728, 3.622, 5.374], [8.817, 10.15, 6.071], [9.662, 0.844, 5.339], [1.021, 2.878, 5.209], [1.15, 9.013, 8.369], [0.896, 6.604, 20.053], [6.711, 6.264, 9.118], [2.187, 6.271, 7.862], [1.126, 2.191, 10.588], [5.874, 3.469, 11.618], [5.723, 0.973, 8.149], [9.795, 8.302, 9.908], [2.49, 10.388, 10.229], [6.803, 7.678, 8.222], [1.872, 5.429, 5.395], [10.202, 9.527, 8.853], [5.679, 7.827, 7.052], [5.952, 2.768, 13.066], [5.149, 3.364, 6.122], [10.038, 2.383, 5.728], [9.385, 9.998, 7.572], [8.171, 4.303, 7.55], [5.798, 0.552, 6.567], [3.578, 2.043, 9.504], [9.48, 3.697, 8.298], [8.848, 3.365, 5.188], [9.383, 1.415, 11.982], [4.233, 8.568, 6.857], [9.888, 7.934, 11.507], [9.278, 2.955, 9.741], [7.244, 10.468, 6.187], [8.555, 5.945, 5.418], [9.135, 7.288, 6.137], [4.386, 4.177, 11.612], [5.07, 2.259, 8.928], [8.223, 7.359, 7.496], [0.26, 7.228, 6.315], [1.817, 6.752, 6.35], [8.934, 8.699, 5.336], [6.997, 5.89, 18.187], [0.872, 1.344, 23.375], [4.705, 4.767, 19.623], [3.467, 3.095, 22.29], [10.077, 8.258, 19.598], [8.715, 6.594, 22.267], [6.805, 1.076, 18.869], [2.35, 4.843, 21.995], [8.891, 6.714, 20.09], [7.595, 4.845, 21.983], [10.102, 1.491, 19.632], [4.838, 3.099, 23.764], [7.28, 10.089, 23.8], [6.132, 1.343, 23.387], [1.256, 0.958, 18.757], [3.468, 6.596, 22.288], [7.385, 2.973, 18.24], [8.713, 10.094, 22.266], [2.024, 3.092, 23.812], [3.667, 6.556, 20.169], [1.191, 3.054, 16.768], [3.947, 7.814, 18.003], [6.132, 4.844, 23.384], [10.082, 3.094, 23.742], [0.876, 4.842, 23.377], [8.336, 1.873, 14.522], [6.389, 9.041, 18.548], [1.1, 8.388, 18.206], [4.877, 1.351, 21.805], [4.877, 8.345, 21.804], [7.281, 6.595, 23.798], [2.023, 6.595, 23.804], [9.194, 8.832, 17.706], [7.596, 8.344, 21.98], [10.124, 1.348, 21.786], [6.476, 0.048, 16.116], [0.798, 3.308, 19.686], [10.125, 8.348, 21.787], [6.054, 3.242, 19.75], [2.791, 4.307, 14.858], [6.134, 8.342, 23.382], [0.318, 8.845, 16.281], [7.28, 3.096, 23.8], [0.876, 8.346, 23.375], [2.327, 6.558, 16.371], [3.465, 10.098, 22.287], [4.836, 10.098, 23.759], [1.981, 9.677, 15.811], [2.022, 10.095, 23.808], [2.212, 6.667, 18.506], [4.13, 10.048, 20.104], [2.266, 2.664, 18.432], [9.237, 10.129, 20.067], [10.083, 6.596, 23.742], [4.836, 6.596, 23.764], [8.287, 4.891, 18.356], [7.662, 10.189, 17.632], [9.061, 1.645, 17.703], [5.015, 8.215, 19.654], [10.329, 7.04, 15.441], [10.063, 4.97, 19.631], [8.713, 3.095, 22.267], [4.984, 1.392, 19.704], [2.349, 1.347, 21.992], [10.124, 4.843, 21.789], [8.828, 3.093, 20.078], [2.351, 8.348, 21.994], [4.875, 4.849, 21.804], [7.206, 6.719, 16.829], [10.08, 10.1, 23.741], [7.596, 1.344, 21.989], [3.93, 1.511, 18.024], [6.278, 1.707, 14.807], [9.709, 4.276, 15.45], [4.398, 5.882, 15.945], [6.504, 7.082, 11.867], [6.637, 10.454, 13.436], [4.883, 8.044, 15.12], [6.249, 6.457, 19.526], [8.413, 6.492, 15.218], [0.853, 7.936, 12.286], [7.56, 8.003, 14.335], [4.205, 1.412, 14.997], [9.977, 2.2, 15.655], [7.618, 5.423, 13.741], [2.68, 6.06, 12.195], [0.519, 5.454, 17.879], [5.774, 4.848, 17.779], [5.773, 8.593, 13.504], [8.73, 0.127, 13.406], [3.986, 9.904, 16.611], [0.944, 1.956, 14.349], [2.816, 2.415, 14.0], [3.186, 4.738, 18.233], [3.592, 3.008, 20.164], [1.04, 4.986, 15.964]]}, "structure_after_r2SCAN": {"cell_angstrom": [10.5, 10.5, 29.0], "elements": "O O O O O Si Si O O O O O O O Si O O Si O O O Si Si Si Si O O Si O O O Si O Si O O O O O O O Si O O O Si O Si O O Si Si O O Si O Si O O Si Si O O O Si O Si O O Si O Si Hf Hf Hf Hf Hf O O O O Hf O O Hf O Hf Hf Hf O O O O Hf O Hf O O O O O O O O O O O O O O O Hf Hf O Hf O Hf O O O Hf O Hf O O O O Hf O Hf O Hf Hf Hf O O O O O O O O O Hf O Nd O O O O Zr O O O Zr O O O O Zr Zr Nd O Zr O O Zr", "tags": "11101111001111100001111010001011000001101101100001000001001011000110000121212121212221212211122211122221221121121221221211112211111121221221221111111111111111111111111", "positions_angstrom": [[3.044, 1.794, 12.094], [2.291, 7.867, 10.326], [2.336, 4.748, 9.914], [6.349, 4.383, 5.67], [6.3, 8.559, 9.544], [2.362, 7.742, 11.933], [3.402, 5.414, 10.923], [4.376, 6.515, 10.232], [3.03, 7.819, 6.023], [0.044, 4.913, 8.401], [10.096, 0.337, 9.758], [9.614, 10.49, 15.108], [8.986, 9.157, 12.2], [7.026, 4.667, 11.342], [2.554, 1.49, 10.591], [4.617, 9.996, 6.191], [5.6, 1.878, 5.677], [1.66, 4.864, 8.457], [2.139, 3.711, 7.425], [3.652, 8.52, 12.527], [8.987, 6.554, 11.776], [7.543, 5.931, 12.189], [2.47, 9.072, 9.304], [7.954, 4.515, 5.935], [5.847, 7.102, 10.248], [3.749, 8.804, 8.372], [10.024, 2.492, 7.356], [2.183, 3.877, 5.804], [5.956, 2.632, 10.203], [4.959, 3.397, 7.75], [6.43, 3.058, 16.208], [10.028, 1.756, 10.51], [3.728, 3.622, 5.374], [8.817, 10.15, 6.071], [9.662, 0.844, 5.339], [1.021, 2.878, 5.209], [1.15, 9.013, 8.369], [0.599, 6.82, 19.804], [6.658, 6.279, 9.113], [2.187, 6.271, 7.862], [1.096, 2.204, 10.503], [5.83, 3.558, 11.532], [5.723, 0.973, 8.149], [9.759, 8.288, 9.874], [2.493, 10.406, 10.218], [6.803, 7.678, 8.222], [1.872, 5.429, 5.395], [10.202, 9.527, 8.853], [5.679, 7.827, 7.052], [5.843, 2.864, 12.966], [5.149, 3.364, 6.122], [10.038, 2.383, 5.728], [9.385, 9.998, 7.572], [8.171, 4.303, 7.55], [5.798, 0.552, 6.567], [3.556, 2.054, 9.452], [9.48, 3.697, 8.298], [8.848, 3.365, 5.188], [9.335, 1.486, 11.935], [4.233, 8.568, 6.857], [9.797, 7.985, 11.487], [9.236, 2.959, 9.721], [7.244, 10.468, 6.187], [8.555, 5.945, 5.418], [9.135, 7.288, 6.137], [4.367, 4.291, 11.533], [5.056, 2.258, 8.908], [8.223, 7.359, 7.496], [0.26, 7.228, 6.315], [1.817, 6.752, 6.35], [8.934, 8.699, 5.336], [6.74, 6.163, 17.996], [0.559, 1.591, 23.1], [4.423, 5.009, 19.352], [3.153, 3.341, 22.015], [9.806, 8.489, 19.33], [8.401, 6.841, 21.992], [6.541, 1.313, 18.655], [2.037, 5.089, 21.719], [8.594, 6.962, 19.802], [7.282, 5.092, 21.707], [9.838, 1.738, 19.373], [4.524, 3.345, 23.488], [6.966, 10.335, 23.525], [5.818, 1.589, 23.111], [0.988, 1.183, 18.522], [3.154, 6.842, 22.012], [7.139, 3.196, 18.021], [8.399, 10.34, 21.991], [1.71, 3.338, 23.536], [3.362, 6.796, 19.905], [0.982, 3.288, 16.534], [3.72, 8.032, 17.738], [5.818, 5.09, 23.108], [9.768, 3.34, 23.467], [0.563, 5.088, 23.102], [8.158, 1.999, 14.383], [6.174, 9.27, 18.408], [0.89, 8.646, 18.01], [4.563, 1.597, 21.53], [4.564, 8.591, 21.528], [6.967, 6.841, 23.523], [1.709, 6.841, 23.529], [8.992, 9.003, 17.447], [7.283, 8.59, 21.704], [9.81, 1.594, 21.51], [6.313, 0.212, 15.987], [0.518, 3.544, 19.414], [9.811, 8.595, 21.512], [5.762, 3.486, 19.474], [2.667, 4.519, 14.727], [5.82, 8.588, 23.107], [0.211, 9.02, 16.046], [6.966, 3.342, 23.525], [0.562, 8.592, 23.099], [2.043, 6.852, 16.142], [3.152, 10.344, 22.011], [4.522, 10.344, 23.483], [1.854, 9.86, 15.585], [1.708, 10.341, 23.532], [1.939, 6.907, 18.27], [3.84, 10.281, 19.826], [2.01, 2.872, 18.185], [8.913, 10.37, 19.761], [9.769, 6.842, 23.466], [4.523, 6.842, 23.488], [8.017, 5.129, 18.094], [7.488, 10.385, 17.505], [8.816, 1.865, 17.476], [4.74, 8.449, 19.412], [10.143, 7.222, 15.212], [9.792, 5.206, 19.357], [8.4, 3.342, 21.992], [4.713, 1.623, 19.439], [2.035, 1.593, 21.717], [9.811, 5.089, 21.514], [8.545, 3.336, 19.82], [2.038, 8.594, 21.718], [4.561, 5.095, 21.529], [6.968, 7.044, 16.683], [9.767, 10.346, 23.465], [7.282, 1.59, 21.714], [3.669, 1.708, 17.764], [6.112, 1.844, 14.677], [9.511, 4.486, 15.234], [4.142, 6.174, 15.811], [6.383, 7.144, 11.818], [6.479, 10.584, 13.289], [4.742, 8.288, 15.017], [5.964, 6.673, 19.347], [8.226, 6.661, 15.138], [0.759, 7.967, 12.271], [7.432, 8.168, 14.191], [4.038, 1.544, 14.87], [9.807, 2.417, 15.435], [7.343, 5.561, 13.731], [2.632, 6.128, 12.16], [0.26, 5.685, 17.621], [5.507, 5.152, 17.533], [5.646, 8.744, 13.382], [8.579, 0.22, 13.299], [3.858, 10.11, 16.41], [0.796, 2.183, 14.145], [2.684, 2.599, 13.886], [2.928, 4.987, 17.948], [3.306, 3.245, 19.89], [0.847, 5.231, 15.708]]}, "notes_on_the_results": {"known_limit": "Where our DFT code holds a lanthanide's 4f shell in the core, it uses pslibrary's PAW files with an added f projector. That projector was set by agreement with VASP, so a repeat in VASP isn't wholly independent. "}, "run_times": ["melt and quench of 2 cells with the learned potential PET-MAD, 64 runs (167 atoms): 2,151 to 5,577 s each on 4 vCPUs (AMD EPYC, Intel Xeon).", "r²SCAN relaxation in our DFT code, 128 runs (167 atoms): 138 to 775 s each on 16 vCPUs (AMD EPYC, Intel Xeon).", "HSE06 single point in our DFT code, 4 runs (167 atoms): 468 to 963 s each on 16 vCPUs (AMD EPYC, Intel Xeon)."]}